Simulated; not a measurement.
{"formula": "Cs2KBO3", "space_group": "C2", "property": "orbital make-up of the electronic states", "method": {"name": "r²SCAN, with Löwdin's projections of the states", "program": "our DFT code", "known_error": "In our tests on 61 crystals, our DFT code and VASP agreed within 0.05 eV on a centre and 1 point on a share nine times in ten, but another choice of orbitals often changes a share by 10 to 60% of itself, and typically moves a centre by 0.1 eV, or by 0.3 for an early metal's d and 0.7 for a metal's p."}, "notes": ["Our DFT code projects the states on free atoms' orbitals, made orthogonal by Löwdin's method, and our own script averages over energy, so counts and shares are approximate.", "A shell's centre is the mean energy of the middle 80% of its filled states, over all its element's atoms, and its marks are the means around their 10% and 90% points. Its count includes its share of the bonds, so a formally empty shell has one too.", "What a shell has below the lowest energy that is counted, as in the 2s bands of N, O and F, is left out, so its count can be short.", "Energies are from the valence-band top, and states are counted down to −12 eV, or −17 for Cs 5p and K 3p. A shell may have gaps between its marks, so its centre is a mean and needn't be a level. Weight in a distant band can pull a mark far out, and the centre too.", "The shares of the highest filled and the lowest empty state are means over any states that are degenerate with them. Those within 0.3 eV can differ, since a flatter band nearby can outweigh that state.", "The empty d shell of Cs isn't projected on, so the other atoms' shares take in part of that weight.", "These states are calculated without spin–orbit coupling, which would split Cs 5p.", "The remaining notes are on the crystal's structure and ground state.", "The gap in r²SCAN is typically 20 to 30% too narrow, by our tests."], "caution": "Some of these results are doubtful; see the notes after them.", "structure": {"cell": {"a": 10.491, "b": 7.115, "c": 8.099, "beta": 101.94}, "sites": [["Cs", "2a", 0, 0, 0], ["Cs", "2b", 0, 0.338, 0.5], ["Cs", "4c", 0.1753, 0.8145, 0.6287], ["K", "4c", 0.1326, 0.4947, 0.9313], ["B", "4c", 0.2052, 0.7378, 0.2405], ["O", "4c", 0.096, 0.6286, 0.2478], ["O", "4c", 0.1961, 0.1642, 0.8328], ["O", "4c", 0.2177, 0.9211, 0.3018]], "relaxed_in": "r²SCAN", "starting_structure": "a calculated one from the Open Quantum Materials Database"}, "values": {"filled_shells": {"Cs 5p": {"electrons_per_atom": 5.9, "centre_eV": -8.22, "lower_mark_eV": -8.9, "upper_mark_eV": -7.5}, "K 3p": {"electrons_per_atom": 5.9, "centre_eV": -13.08, "lower_mark_eV": -13.4, "upper_mark_eV": -12.8}, "B 2p": {"electrons_per_atom": 1.1, "centre_eV": -3.55, "lower_mark_eV": -5.5, "upper_mark_eV": -3.2}, "O 2p": {"electrons_per_atom": 5.1, "centre_eV": -2.04, "lower_mark_eV": -4.5, "upper_mark_eV": -0.4}}, "shares_within_0.3_eV_of_the_valence_band_top_percent": {"O 2p": 96, "the rest": 4}, "shares_within_0.3_eV_of_the_conduction_band_bottom_percent": {"O 2p": 2, "the rest": 97}, "shares_of_the_highest_filled_state_percent": {"O 2p": 96, "the rest": 4}, "shares_of_the_lowest_empty_state_percent": {"O 2p": 1, "the rest": 99}}, "ground_state": {"method": "r²SCAN", "program": "our DFT code", "energy_above_hull_meV_per_atom": 18, "magnetic_order": "none"}, "notes_on_the_results": {"notes": ["The highest energy at which Cs 5p holds most of the states is −7.57 eV, and the next band begins 2.40 eV above that. The highest energy at which K 3p holds most of the states is −12.77 eV, and the next band begins 3.60 eV above that.", "The rest of the states lies in shells that aren't named, such as most elements' outer s, or in no orbital, as between the atoms. At the conduction-band bottom it is so large that the named shells are a poor description. Most metals' empty p shells aren't projected on, so their neighbours' counts and shares take in part of that weight."]}, "run_times": {"this_property": ["Our DFT code, r²SCAN single point with density of states (14 atoms, 100 k-points, 700-point k-mesh for the density of states): 62 s on 16 vCPUs (Intel Xeon)."]}}